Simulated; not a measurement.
{"formula": "CdGaWO5", "space_group": "C2/c", "property": "a calculation that gave no result", "of": {"calculation": "magnetocrystalline anisotropy", "settings": {"functional": "r2SCAN", "self-consistent": false}}, "method": {"name": "magnetocrystalline anisotropy, for the crystal as relaxed in r²SCAN+U (U = 3 eV on W)", "program": "dft"}, "notes": ["The remaining notes are on the crystal's structure and ground state.", "The gap in r²SCAN+U may be too narrow, but a U on Mo or W can also open a gap in a crystal that is really a metal.", "The magnetic orders were compared without spin–orbit coupling, which is strong on W, and can change which is lowest.", "r²SCAN+U can choose the wrong magnetic order, or give one to a crystal that really has none.", "A U can give moments to a compound with one d electron that really has none, as it does the metal SrVO₃, and VO₂, whose ions really pair."], "caution": "The crystal's structure or ground state is in some doubt; see the notes after the results.", "structure": {"cell": {"a": 7.265, "b": 8.862, "c": 7.495, "beta": 117.92}, "sites": [["Cd", "4e", 0, 0.3172, 0.25], ["Ga", "4e", 0, 0.6705, 0.25], ["W", "4a", 0, 0, 0], ["O", "4e", 0, 0.0693, 0.25], ["O", "8f", 0.0419, 0.2222, 0.5647], ["O", "8f", 0.2043, 0.4751, 0.8763]], "relaxed_in": "r²SCAN+U (U = 3 eV on W)", "starting_structure": "a calculated one from the Alexandria database"}, "ground_state": {"method": "r²SCAN+U", "program": "dft", "energy_above_hull_meV_per_atom": 69, "magnetic_order": "ferromagnetic"}, "notes_on_the_results": {"notes": ["The anisotropy is not settled, since second variation couldn't be solved, and self-consistent runs alone aren't made for an order of so low a symmetry. The finest k-mesh has 84 points, with a smearing of 0.05 eV.", "The remaining notes are on the crystal's structure and ground state.", "The lowest calculated mixture of competing phases rests on the fitted energy of W, with which that metal's compounds are usually off by 0.1 eV for each of its atoms, and seldom by over 0.3. Alloys and other metal-rich compounds of W are left out in r²SCAN+U, and one of them might lower the mixture."]}, "run_times": {"this_calculation": ["r²SCAN single point with force-theorem magnetic anisotropy, stopped by an error (16 atoms, 45 k-points, spin-polarised): 29 s on 16 vCPUs (Intel Xeon).", "r²SCAN single point (16 atoms, 45 k-points, spin-polarised): 44 s on 4 vCPUs (Intel Xeon).", "r²SCAN single point (16 atoms, 84 k-points, spin-polarised): 12 s on 16 vCPUs (AMD EPYC).", "pymatgen, Ewald sums of magnetic dipoles: 2 s on 4 vCPUs (Intel Xeon).", "Together these used 14 vCPU-minutes."]}}